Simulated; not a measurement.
{"material": "amorphous Zr₀.₆Si₀.₄O₂ on monolayer WSe₂", "family": "amorphous insulators on monolayer channels", "design": {"channel": "WSe2", "host": "Zr", "guest": "Si", "share": 0.4, "nitrogen": 0}, "what": "one cell of amorphous Zr₀.₆Si₀.₄O₂", "formula": "Zr21O70Si14", "method": "Quenched from the melt with the learned potential PET-MAD, which also gave the vibrations, and relaxed with its cell in r²SCAN (our DFT code). The gap with vibrations is from one snapshot, so its difference from the gap at rest is noisy. A gap is at Γ. It passes over one filled level for every 20 anions, and up to as many empty ones that are spread over fewer than ten atoms. The optical permittivity is from r²SCAN in VASP.", "check_against_measurements": {"summary": "This method failed its check, against 20 barriers for holes by photoemission on MoS₂ and WS₂ of one or more layers. A change of insulator was 1.31 eV off (root mean square), where 0.5 was allowed and predicting no change gives 1.28. The values were 1.0 eV off, and the worst, one each of TiO₂ and ZnO, 2.5 eV. Three changes of channel on silica were 0.95 eV off, against 0.57. Six conduction edges by internal photoemission were from 0.4 eV too low to 1.4 eV too high. These figures are from before hydrogen was tethered to the anions in the melt. The channel's gap, which the barrier for electrons subtracts, is unchecked, as are the density, the permittivity and the bonds.", "properties": {}}, "caveats": ["By our own rule, a cell is partly crystallised if its cations' strongest Bragg peak is over half a perfect crystal's. Glassy ones have 0.15 to 0.4 of it, and some lie between.", "The hybrid's gaps of these glasses can miss those of real films by about 2 eV either way. Silica's is 9.9 eV against a measured 8.9 (Afanas'ev and Stesmans, 2000)."], "quench_ps": 13.8, "partly_crystallised": false, "density_g_cm3": 3.831, "optical_permittivity_zz": 3.272, "gap_ev": {"r2scan": 4.555, "hse06": 5.686, "dielectric_dependent_pbe0": 7.008, "dielectric_dependent_pbe0_with_vibrations": 6.639}, "cations": {"Si": {"anions_around": 4.0, "median_bond_angstrom": 1.623}, "Zr": {"anions_around": 6.048, "median_bond_angstrom": 2.119}}, "largest_force_left_ev_angstrom": 0.045, "structure_from_learned_potential": {"lattice_angstrom": [[11.578, 0.0, 0.0], [0.0, 11.578, 0.0], [0.0, 0.0, 11.578]], "sites_fractional": [["O", 0.4097, 0.704, 0.164], ["Si", 0.3472, 0.6363, 0.2685], ["Zr", 0.9092, 0.8832, 0.8332], ["O", 0.888, 0.3782, 0.0048], ["Si", 0.6577, 0.8897, 0.4687], ["O", 0.8416, 0.5925, 0.9462], ["O", 0.8945, 0.6611, 0.3862], ["Si", 0.6091, 0.1861, 0.2971], ["O", 0.4394, 0.339, 0.8896], ["O", 0.6279, 0.5372, 0.6158], ["Zr", 0.3674, 0.8012, 0.5152], ["O", 0.251, 0.441, 0.826], ["O", 0.8087, 0.9681, 0.7253], ["Zr", 0.7675, 0.6131, 0.5231], ["O", 0.4498, 0.9965, 0.8863], ["O", 0.446, 0.6909, 0.6208], ["O", 0.6491, 0.8906, 0.3258], ["O", 0.0179, 0.6936, 0.1343], ["O", 0.797, 0.2159, 0.6036], ["Zr", 0.2189, 0.0115, 0.1066], ["O", 0.2969, 0.2807, 0.3773], ["O", 0.8795, 0.1671, 0.1069], ["Zr", 0.5891, 0.1331, 0.5686], ["O", 0.0529, 0.4549, 0.7129], ["O", 0.3868, 0.0212, 0.1395], ["O", 0.36, 0.7958, 0.8934], ["O", 0.1878, 0.7981, 0.5161], ["Zr", 0.1479, 0.9571, 0.4134], ["O", 0.7155, 0.7775, 0.5221], ["O", 0.7446, 0.1908, 0.3306], ["O", 0.0558, 0.5314, 0.9093], ["Zr", 0.4327, 0.382, 0.3807], ["Zr", 0.0268, 0.2798, 0.0749], ["Zr", 0.7391, 0.871, 0.1533], ["O", 0.4291, 0.4819, 0.5209], ["O", 0.1293, 0.1425, 0.0307], ["O", 0.7628, 0.7098, 0.1979], ["O", 0.5989, 0.2457, 0.7433], ["Zr", 0.4828, 0.9612, 0.2923], ["O", 0.4548, 0.504, 0.7461], ["Zr", 0.1369, 0.2249, 0.3861], ["O", 0.7239, 0.0177, 0.0203], ["O", 0.7951, 0.7244, 0.7882], ["O", 0.4294, 0.11, 0.6157], ["O", 0.8598, 0.9661, 0.2308], ["O", 0.5328, 0.1097, 0.3947], ["Zr", 0.1011, 0.1123, 0.8396], ["Si", 0.2999, 0.0711, 0.6474], ["O", 0.5174, 0.9014, 0.4917], ["O", 0.3275, 0.9242, 0.3716], ["Zr", 0.9647, 0.5422, 0.0758], ["Si", 0.7552, 0.7018, 0.9225], ["O", 0.24, 0.1477, 0.7459], ["O", 0.0265, 0.245, 0.2524], ["Zr", 0.4579, 0.706, 0.0013], ["Zr", 0.9558, 0.3357, 0.6213], ["O", 0.807, 0.2024, 0.8965], ["Si", 0.3355, 0.9251, 0.8475], ["O", 0.5851, 0.2965, 0.5174], ["O", 0.8103, 0.8157, 0.9868], ["Zr", 0.539, 0.0371, 0.028], ["Zr", 0.0165, 0.745, 0.4888], ["O", 0.6216, 0.687, 0.9498], ["O", 0.5506, 0.3081, 0.277], ["O", 0.0809, 0.2985, 0.8873], ["Zr", 0.9452, 0.6089, 0.7851], ["Si", 0.384, 0.4623, 0.8579], ["O", 0.8367, 0.3949, 0.7726], ["O", 0.0305, 0.9813, 0.7413], ["Si", 0.5671, 0.2864, 0.8766], ["O", 0.5635, 0.8774, 0.1155], ["O", 0.9767, 0.9009, 0.5228], ["Zr", 0.8926, 0.1218, 0.2848], ["Si", 0.1151, 0.4258, 0.8379], ["O", 0.3169, 0.9368, 0.7033], ["Si", 0.8021, 0.3441, 0.9001], ["Si", 0.4842, 0.5579, 0.622], ["Si", 0.1188, 0.7521, 0.207], ["O", 0.1659, 0.0596, 0.272], ["O", 0.8265, 0.4419, 0.5545], ["O", 0.3792, 0.5017, 0.2737], ["O", 0.1802, 0.8501, 0.1297], ["Si", 0.805, 0.609, 0.2842], ["O", 0.0612, 0.3319, 0.4897], ["O", 0.9999, 0.1849, 0.6951], ["Zr", 0.693, 0.3632, 0.6379], ["O", 0.9317, 0.6474, 0.6075], ["O", 0.5743, 0.1909, 0.9737], ["O", 0.7149, 0.0093, 0.5188], ["O", 0.2228, 0.9811, 0.9142], ["Si", 0.8315, 0.1015, 0.9915], ["O", 0.6666, 0.3834, 0.9078], ["O", 0.3986, 0.5544, 0.96], ["O", 0.8647, 0.5083, 0.2122], ["O", 0.9402, 0.0275, 0.9401], ["O", 0.088, 0.4286, 0.1136], ["O", 0.3895, 0.6963, 0.3881], ["O", 0.0004, 0.0963, 0.4295], ["Zr", 0.9064, 0.0504, 0.6166], ["O", 0.7028, 0.5677, 0.3711], ["O", 0.5872, 0.09, 0.1974], ["O", 0.2079, 0.6547, 0.2548], ["O", 0.0696, 0.8175, 0.3233], ["O", 0.0216, 0.751, 0.8139], ["O", 0.2162, 0.0704, 0.5323]]}, "structure_after_r2scan": {"lattice_angstrom": [[10.527, 0.011, -0.132], [0.011, 12.382, -0.028], [-0.132, -0.028, 11.404]], "sites_fractional": [["O", 0.4289, 0.6983, 0.1701], ["Si", 0.3651, 0.6417, 0.2815], ["Zr", 0.9243, 0.8894, 0.8353], ["O", 0.8938, 0.3682, 0.0001], ["Si", 0.6778, 0.8786, 0.4666], ["O", 0.8463, 0.6014, 0.9313], ["O", 0.9035, 0.6315, 0.3768], ["Si", 0.5976, 0.1796, 0.2788], ["O", 0.4542, 0.3911, 0.9487], ["O", 0.6275, 0.6338, 0.6278], ["Zr", 0.3713, 0.7964, 0.5267], ["O", 0.2709, 0.4494, 0.7961], ["O", 0.8095, 0.9647, 0.7269], ["Zr", 0.7676, 0.5994, 0.5207], ["O", 0.4742, 0.9628, 0.8621], ["O", 0.3775, 0.6727, 0.6435], ["O", 0.6342, 0.8876, 0.3246], ["O", 0.0143, 0.6758, 0.1307], ["O", 0.7867, 0.1927, 0.6041], ["Zr", 0.1766, 0.9952, 0.0849], ["O", 0.3009, 0.3088, 0.4115], ["O", 0.8886, 0.163, 0.1117], ["Zr", 0.6237, 0.1318, 0.5283], ["O", 0.0278, 0.447, 0.7194], ["O", 0.3618, 0.0115, 0.1242], ["O", 0.3292, 0.8004, 0.8797], ["O", 0.1788, 0.8033, 0.506], ["Zr", 0.1403, 0.9583, 0.4114], ["O", 0.7804, 0.7821, 0.4868], ["O", 0.7389, 0.178, 0.3416], ["O", 0.0785, 0.5358, 0.9071], ["Zr", 0.4539, 0.3912, 0.3873], ["Zr", 0.0462, 0.2828, 0.0833], ["Zr", 0.7379, 0.859, 0.1539], ["O", 0.4813, 0.4808, 0.5517], ["O", 0.1418, 0.1519, 0.0234], ["O", 0.7487, 0.711, 0.2073], ["O", 0.5355, 0.2806, 0.769], ["Zr", 0.4693, 0.9639, 0.2682], ["O", 0.5031, 0.5103, 0.7644], ["Zr", 0.1344, 0.2373, 0.4235], ["O", 0.7237, 0.0282, 0.9908], ["O", 0.8109, 0.742, 0.7856], ["O", 0.4749, 0.0892, 0.615], ["O", 0.8508, 0.9684, 0.2251], ["O", 0.5138, 0.1036, 0.3722], ["Zr", 0.1243, 0.1372, 0.8328], ["Si", 0.3268, 0.0691, 0.635], ["O", 0.5461, 0.8657, 0.5338], ["O", 0.3311, 0.919, 0.3738], ["Zr", 0.968, 0.5316, 0.069], ["Si", 0.7601, 0.7111, 0.9157], ["O", 0.275, 0.1482, 0.7359], ["O", 0.0498, 0.2389, 0.2631], ["Zr", 0.4422, 0.73, 0.0013], ["Zr", 0.9202, 0.3291, 0.6327], ["O", 0.8748, 0.1805, 0.8943], ["Si", 0.3324, 0.9205, 0.8295], ["O", 0.5707, 0.2933, 0.515], ["O", 0.817, 0.8152, 0.9903], ["Zr", 0.5302, 0.0387, 0.0052], ["Zr", 0.9888, 0.7593, 0.4767], ["O", 0.6126, 0.6998, 0.9382], ["O", 0.5386, 0.2973, 0.2663], ["O", 0.111, 0.3118, 0.891], ["Zr", 0.9712, 0.6327, 0.7821], ["Si", 0.3975, 0.4871, 0.8689], ["O", 0.7837, 0.3547, 0.7812], ["O", 0.0407, 0.0042, 0.7506], ["Si", 0.523, 0.2802, 0.9107], ["O", 0.552, 0.885, 0.1025], ["O", 0.986, 0.9187, 0.5203], ["Zr", 0.906, 0.1096, 0.2839], ["Si", 0.1246, 0.4299, 0.8322], ["O", 0.3145, 0.9403, 0.6839], ["Si", 0.8029, 0.3013, 0.9091], ["Si", 0.4873, 0.5855, 0.6416], ["Si", 0.1137, 0.7482, 0.2052], ["O", 0.1089, 0.0268, 0.2513], ["O", 0.7758, 0.4428, 0.5795], ["O", 0.3919, 0.514, 0.2942], ["O", 0.1768, 0.8357, 0.1185], ["Si", 0.791, 0.6023, 0.2767], ["O", 0.023, 0.3407, 0.4917], ["O", 0.0178, 0.1967, 0.6859], ["Zr", 0.6131, 0.3798, 0.6578], ["O", 0.9448, 0.6437, 0.6032], ["O", 0.4512, 0.1779, 0.9601], ["O", 0.7397, 0.9981, 0.499], ["O", 0.2277, 0.9919, 0.9013], ["Si", 0.8585, 0.0875, 0.9972], ["O", 0.6675, 0.2786, 0.9676], ["O", 0.3756, 0.5899, 0.9487], ["O", 0.8339, 0.5109, 0.187], ["O", 0.9702, 0.9978, 0.9783], ["O", 0.1009, 0.4269, 0.1219], ["O", 0.4176, 0.6993, 0.4012], ["O", 0.0017, 0.105, 0.4428], ["Zr", 0.9146, 0.0516, 0.6182], ["O", 0.6821, 0.562, 0.3671], ["O", 0.5882, 0.0935, 0.1737], ["O", 0.2135, 0.6662, 0.2688], ["O", 0.047, 0.816, 0.3128], ["O", 0.0523, 0.7685, 0.8063], ["O", 0.2352, 0.082, 0.5165]]}, "run_times": ["r²SCAN and HSE06 on the channel in our DFT code, 2 runs (3 to 12 atoms): 24 to 45 s each on 16 vCPUs (AMD EPYC, Intel Xeon).", "melt, quench and vibrations of the glass with PET-MAD, 6 runs (105 atoms): 1,181 to 1,304 s each on 4 vCPUs (Intel Xeon).", "r²SCAN relaxation of the glass in our DFT code, 6 runs (105 atoms): 92 to 478 s each on 16 vCPUs (AMD EPYC, Intel Xeon).", "levels of the glass in our DFT code, once with HSE06 and twice with dielectric-dependent PBE0, 6 runs (105 atoms): 206 to 408 s each on 16 vCPUs (AMD EPYC, Intel Xeon).", "melt and quench of the film with PET-MAD, 16 runs (138 atoms): 1,453 to 2,209 s each on 4 vCPUs (AMD EPYC, Intel Xeon).", "relaxation of the sheet on the film with PET-MAD and D3, 16 runs (174 atoms): 451 to 683 s each on 4 vCPUs (AMD EPYC).", "r²SCAN+rVV10 relaxation of the stack in our DFT code, 16 runs (174 atoms): 61 to 238 s each on 16 vCPUs (AMD EPYC, Intel Xeon)."]}